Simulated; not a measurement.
{"formula": "TiMn3Co4", "space_group": "Im-3m", "property": "optical response and colour of a metal", "method": {"name": "r²SCAN", "program": "dft", "known_error": "In our tests on 21 metals, its reflectance near 633 nm missed the measured one by 4 percentage points in the median, but by 19 to 28 in copper, TiN and AuAl₂, and in an earlier test by 38 in VN."}, "notes": ["The spectrum is that of independent particles, without local fields or spin–orbit coupling. The free electrons' damping isn't calculated, but taken as 0.1 eV. The transitions between bands are smeared by 0.1 eV, and their lifetimes, which would smooth peaks and dips, are left out.", "A reflectance is a flat surface's at normal incidence, and the colour is that of its mirror reflection in daylight. They and ε are means over polarisations. The film is free-standing and has that mean ε, and the sunlight is AM1.5G. The sphere is far smaller than the wavelength, and a value for a range is a mean over photon energy. The dip is the lowest clear local minimum from 390 to 750 nm, and its place is only rough.", "These are the figures of the magnetic order that is given, and can change much with that order. The plasma energy and colour can be far off if the moments are false.", "The lowest plasmon is taken as the first energy at which ε₁ rises through zero with an ε₂ under 2, or under 5 if that zero is sharp. The strongest peak of energy loss can lie far higher. Over 8 eV ε₁ often grazes zero, so the plasmon can be many eV wide, and another zero could have counted. Its energy hasn't been tested against measurement.", "The remaining notes are on the crystal's structure and ground state.", "r²SCAN puts the magnetic metals Cr, Fe and Co too low in energy beside many of their compounds, so one that has been made can seem unstable, most of all where that element is among its competing phases.", "r²SCAN can give a metal moments that are too large, or that the real one lacks, and can choose the wrong order.", "r²SCAN's large moments on Mn made several metals' volumes over 5% too large in our tests."], "values": {"unscreened_plasma_energy_of_free_electrons_eV": 4.28, "lowest_plasmon_eV": 9.37, "interband_onset_eV": null, "reflectance_percent": {"450 nm": 55, "550 nm": 52, "633 nm": 46, "650 nm": 46}, "permittivity_at_633_nm": {"ε1": 16, "ε2": 17}, "dip_in_reflectance": {"wavelength_nm": 740, "reflectance_percent": 42}, "interband_ε2": {"0.5 eV": 22, "0.75 eV": 22, "1 eV": 22, "1.25 eV": 17, "1.5 eV": 15, "2 eV": 17, "3 eV": 25, "5 eV": 7.6}, "colour_CIELAB": {"L*": 77, "a*": -3, "b*": -4, "C*": 5}, "sunlight_absorbed_by_an_opaque_piece_percent": 47, "daylight_through_a_10_nm_film_percent": 18, "absorption_of_a_small_sphere_in_water_um2_per_um3": {"400 to 700 nm": 8.0, "700 to 1350 nm": 6.4}, "mean_interband_ε2_from_800_to_2500_nm": 19}, "structure": {"cell": {"a": 5.766}, "sites": [["Ti", "2a", 0, 0, 0], ["Mn", "6b", 0, 0.5, 0.5], ["Co", "8c", 0.25, 0.25, 0.25]], "relaxed_in": "r²SCAN", "starting_structure": "a calculated one from the Alexandria database"}, "ground_state": {"method": "r²SCAN", "program": "dft", "energy_above_hull_meV_per_atom": 6, "magnetic_order": "ferrimagnetic"}, "notes_on_the_results": {"notes": ["The mean ε₁ first rises through zero at 1.17 eV, but with an ε₂ of 19 that is too damped to count as a plasmon. The lowest zero that is sharp, or has little loss, is the plasmon at 9.37 eV.", "Up to 8 eV, the mean ε₂ of the transitions between bands has a local peak of 27 at 2.8 eV. It is already over 1 at 0.3 eV, the lowest energy that is looked at, so no onset is given. A clear window, in which it stays under 1 just above the plasmon, is looked for only where the plasmon lies under 5 eV.", "Between 0.5 and 5 eV, a small sphere of it in water absorbs with its most prominent peak at 1.56 eV, where its cross-section for each volume is 7.2 μm² per μm³ and ε is 7.5 + 15i. By 5 eV that cross-section has risen further, to 52. The sphere's plasmon needs ε₁ near −3.5 and a small ε₂."]}, "run_times": {"this_property": ["r²SCAN single point with independent-particle optics (8 atoms, 10×10×10 k-mesh, 144 bands, k·p interpolation between the k-points, spin-polarised): 2.2 min on 4 vCPUs (AMD EPYC)."]}}